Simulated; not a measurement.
{"layers_of": "acac", "formula": "C5H7O2", "series": "Only the coverage changes.", "abbreviations": {"acac": "acetylacetonate, C5H7O2"}, "face": "Pt(111)", "about": "Part of a network of reactions for the thermal atomic layer deposition of Pt on itself. The slab was cut from the crystal at rev-vdW-DF2's lattice (a = 3.954 Å), and is 6.8 Å thick, with its lowest 50% of atoms held. In rev-vdW-DF2's tests of this slab with Cl, CO and an adatom, a finer k-mesh than the energies' moved an energy of adsorption by up to 0.02 eV (1.5%), a wider cell (where the site was the same) by 0.03 eV (1.7%), and more held layers by 0.04 eV (2.7%), where the percentages are of those energies' mean size.", "method": "Plane-wave PAW DFT in our DFT code. rev-vdW-DF2 made the structures and vibrations, from starts that learned potentials proposed, and r²SCAN+rVV10, optB88-vdW and RPBE are single points on those structures. optB88-vdW is close kin to rev-vdW-DF2, so their agreement shows little. RPBE has no dispersion, so it binds large fragments too weakly, to the slab and to each other. A star marks what is adsorbed. Energies are electronic, with no zero-point energy unless they say so. PET-MAD ran with D3 dispersion. The slab is Pt100, with its lowest 50 atoms held, in a cell of 1.69 nm² by 27.5 Å, with a dipole correction. Its k-mesh is 2×2 shifted for structures and 2×2 shifted for energies, which are extrapolated from a Gaussian smearing of 0.2 eV. Each energy had a search for lower electronic states. rev-vdW-DF2's also tested for a magnet, and the other methods have spin only where it found one. Each layer is the lowest that was found with every copy whole and touching the slab, and with no atom of the slab over about 1.8 Å from its site. It has to repeat with the cell, so an order that doesn't fit is missed. Copies may not come within bonding distance, of about 1.25 single bonds, except by metal, Si or B atoms, or as bare P. Nothing here tests a layer against breaking up, or against a compound of the film. The cell holds only a few copies, and some counts can't pack evenly in it. So where the binding jumps, and by how much, depends on the cell as well as on the ligand. ", "known_errors": ["Against 9 binding energies of H, O and small molecules on Ru, Rh and Ir, derived from measurements, the mean absolute error was 0.33 eV (29% of the mean size) in rev-vdW-DF2, 0.49 (43%) in r²SCAN+rVV10, 0.33 (29%) in optB88-vdW and 0.29 (25%) in RPBE. In rev-vdW-DF2, all of them were too strong. RPBE's error is mostly that of NH₃ and two alkanes, which it binds too weakly or not at all. In rev-vdW-DF2, 7 differences between them of over 0.2 eV (0.61 on average) were 25% off, and 100% had the right sign. So rev-vdW-DF2 missed our pass mark (0.2 eV and 25%, with differences under 50% off and 85% right in sign). Trends between faces are barely tested. No measured case had a halogen, a precursor or a large ligand, or was on Mo or a compound.", "Against the 7 densest layers seen in vacuum on Ru and Rh, the mean absolute error was 0.10 of a layer (17% of the mean size) in rev-vdW-DF2, 0.14 (23%) in r²SCAN+rVV10, 0.10 (17%) in optB88-vdW and 0.08 (14%) in RPBE. Ours end where one more molecule binds by under 30 kT, partly at assumed temperatures, and Cl's and Br's were 56% and 31% too dense in rev-vdW-DF2, though slow sticking may limit the measured ones. Against 2 measured falls of binding with coverage on Ru, the mean absolute error was 0.18 eV (41% of the mean size) in rev-vdW-DF2, 0.15 (34%) in r²SCAN+rVV10, 0.18 (40%) in optB88-vdW and 0.07 (16%) in RPBE. So rev-vdW-DF2 met our pass mark (20% in the layers, and 0.2 eV and 50% in the falls). No measured case was of a large ligand, or on Mo or a compound.", "For 42 random fragments and faces, a search twice as long from another seed differed by 0.010 eV a copy on average over 216 counts (4% of their mean change with coverage), and 0.24 at worst, where no atom of the slab had moved by over 0.8 Å. Where one had, it was 0.037 eV a copy on average over 69 counts (11% of their mean change with coverage), and 0.23 at worst.", "In 54 random cases with no spin in the narrower cells, VASP's r²SCAN+rVV10 gave the changes in a copy's mean energy with coverage within 0.011 eV of this program's on average (2.4% of their mean size), and 0.05 eV at worst."], "search": "At each count the learned potential PET-MAD began 64 to 112 relaxations, of ordered and random arrangements and of changes to the lowest. Another learned potential also ranked the lowest, with short anneals. DFT relaxed up to 5 of each count, and a lower one may exist.", "reaction": "5 CH4(g) + 2 H2O(g) → acac* + 8.5 H2(g)", "how_to_read": "A further copy's energy is the mean for those added since the row before. Structures have z from the clean slab's highest atom, and leave out H. Distances between copies leave out H.", "clean_face_in_rev-vdW-DF2": {"sides_Å": [[13.98, 0.0], [-6.99, 12.11]], "repeats_of_its_smallest_cell": 25, "work_function_eV": 5.94, "highest_atoms_Å": "Pt 1.40 0.81 -2.29; Pt 0.00 3.23 -2.29; Pt -1.39 5.65 -2.29; Pt -2.79 8.07 -2.29; Pt -4.19 10.49 -2.29; Pt 4.20 0.81 -2.29; Pt 2.80 3.23 -2.29; Pt 1.40 5.65 -2.29; Pt 0.00 8.07 -2.29; Pt -1.39 10.49 -2.29; Pt 6.99 0.81 -2.29; Pt 5.59 3.23 -2.29; Pt 4.20 5.65 -2.29; Pt 2.80 8.07 -2.29; Pt 1.40 10.49 -2.29; Pt 9.79 0.81 -2.29; Pt 8.39 3.23 -2.29; Pt 6.99 5.65 -2.29; Pt 5.60 8.07 -2.29; Pt 4.20 10.49 -2.29; Pt 12.58 0.80 -2.29; Pt 11.19 3.23 -2.29; Pt 9.79 5.65 -2.29; Pt 8.39 8.07 -2.29; Pt 6.99 10.49 -2.29; Pt 0.00 0.00 0.00; Pt -1.39 2.42 0.00; Pt -2.79 4.84 0.00; Pt -4.19 7.26 0.00; Pt -5.59 9.68 0.00; Pt 2.80 0.00 0.00; Pt 1.40 2.42 0.00; Pt 0.00 4.84 0.00; Pt -1.39 7.26 0.00; Pt -2.79 9.68 0.00; Pt 5.60 0.00 0.00; Pt 4.20 2.42 0.00; Pt 2.80 4.84 0.00; Pt 1.40 7.26 0.00; Pt 0.00 9.68 0.00; Pt 8.39 0.00 0.00; Pt 6.99 2.42 0.00; Pt 5.60 4.84 0.00; Pt 4.20 7.26 0.00; Pt 2.80 9.68 0.00; Pt 11.19 0.00 0.00; Pt 9.79 2.42 0.00; Pt 8.39 4.84 0.00; Pt 6.99 7.26 0.00; Pt 5.60 9.68 0.00"}, "layers": [{"copies": 1, "per_nm²": 0.6, "each_further_copy_eV": {"rev-vdW-DF2": 4.8, "r²SCAN+rVV10": 5.12, "optB88-vdW": 4.68, "RPBE": 7.19, "range": "2.51 eV, 46% of their mean size (0.44 eV without RPBE)", "signs": "agree"}, "in_rev-vdW-DF2": {"copies_by_their_bonds": {"C to 1 Pt (×2); O to 1 Pt (×2)": 1}, "bonds_to_the_slab_Å": {"C–Pt": "2.09 to 2.18", "O–Pt": "2.06 to 2.14"}, "mean_bader_charge_e": -0.3, "work_function_eV": 5.13, "largest_move_of_a_slab_atom_Å": 0.13, "structure_Å": "C 2.55 -0.10 3.11; C 2.66 1.00 2.06; O 1.56 1.76 2.00; C 3.93 1.89 2.08; C 5.13 1.26 2.67; C 5.67 1.82 3.95; O 5.71 0.27 2.17"}}, {"copies": 2, "per_nm²": 1.2, "each_further_copy_eV": {"rev-vdW-DF2": 4.84, "r²SCAN+rVV10": 5.18, "optB88-vdW": 4.69, "RPBE": 7.3, "range": "2.61 eV, 47% of their mean size (0.49 eV without RPBE)", "signs": "agree"}, "mean_of_all_copies_eV": {"rev-vdW-DF2": 4.82, "r²SCAN+rVV10": 5.15, "optB88-vdW": 4.68, "RPBE": 7.24}, "in_rev-vdW-DF2": {"copies_by_their_bonds": {"C to 1 Pt (×2); O to 1 Pt (×2)": 2}, "bonds_to_the_slab_Å": {"C–Pt": "2.10 to 2.18", "O–Pt": "2.07 to 2.17"}, "to_the_nearest_other_copy_Å": "3.44", "mean_bader_charge_e": -0.36, "work_function_eV": 4.62, "largest_move_of_a_slab_atom_Å": 0.13, "structure_Å": "C 5.86 13.26 3.81; C 5.59 12.38 2.63; O 4.41 12.34 2.19; C 6.70 11.59 2.08; C 6.53 10.05 2.07; C 5.62 9.43 3.11; O 7.73 9.45 2.00; C -4.62 5.71 3.81; C -3.72 5.90 2.63; O -3.09 4.90 2.19; C -3.59 7.26 2.06; C -2.18 7.88 2.06; C -1.19 7.40 3.11; O -2.25 9.22 2.00"}}, {"copies": 3, "per_nm²": 1.8, "each_further_copy_eV": {"rev-vdW-DF2": 4.79, "r²SCAN+rVV10": 5.13, "optB88-vdW": 4.61, "RPBE": 7.38, "range": "2.77 eV, 51% of their mean size (0.52 eV without RPBE)", "signs": "agree"}, "mean_of_all_copies_eV": {"rev-vdW-DF2": 4.81, "r²SCAN+rVV10": 5.14, "optB88-vdW": 4.66, "RPBE": 7.29}, "in_rev-vdW-DF2": {"copies_by_their_bonds": {"C to 1 Pt (×2); O to 1 Pt (×2)": 3}, "bonds_to_the_slab_Å": {"C–Pt": "2.11 to 2.18", "O–Pt": "2.07 to 2.20"}, "to_the_nearest_other_copy_Å": "3.45", "mean_bader_charge_e": -0.4, "work_function_eV": 4.35, "largest_move_of_a_slab_atom_Å": 0.15, "structure_Å": "C 7.33 0.20 3.60; C 6.59 1.01 2.57; O 7.10 2.11 2.21; C 5.31 0.50 2.07; C 4.09 1.43 2.08; C 4.02 2.52 3.13; O 2.95 0.70 2.01; C 5.97 13.51 3.59; C 5.63 12.46 2.57; O 4.42 12.34 2.22; C 6.71 11.60 2.08; C 6.52 10.07 2.08; C 5.60 9.47 3.13; O 7.71 9.45 2.01; C -4.87 5.66 3.60; C -3.80 5.89 2.57; O -3.10 4.91 2.21; C -3.60 7.26 2.08; C -2.19 7.86 2.08; C -1.20 7.37 3.12; O -2.24 9.21 2.01"}}, {"copies": 4, "per_nm²": 2.4, "each_further_copy_eV": {"rev-vdW-DF2": 4.93, "r²SCAN+rVV10": 5.27, "optB88-vdW": 4.74, "RPBE": 7.8, "range": "3.06 eV, 54% of their mean size (0.53 eV without RPBE)", "signs": "agree"}, "mean_of_all_copies_eV": {"rev-vdW-DF2": 4.84, "r²SCAN+rVV10": 5.18, "optB88-vdW": 4.68, "RPBE": 7.42}, "in_rev-vdW-DF2": {"copies_by_their_bonds": {"C to 1 Pt (×2); O to 1 Pt (×2)": 4}, "bonds_to_the_slab_Å": {"C–Pt": "2.10 to 2.20", "O–Pt": "2.08 to 2.26"}, "to_the_nearest_other_copy_Å": "2.90 to 3.36", "mean_bader_charge_e": -0.42, "work_function_eV": 3.99, "largest_move_of_a_slab_atom_Å": 0.17, "structure_Å": "C 7.18 7.10 3.11; C 6.18 6.61 2.08; O 6.12 5.26 2.01; C 4.77 7.21 2.08; C 4.57 8.56 2.62; C 3.48 8.74 3.64; O 5.28 9.55 2.28; C 2.58 -0.13 3.10; C 2.67 0.98 2.06; O 1.56 1.73 2.01; C 3.92 1.87 2.07; C 5.15 1.29 2.61; C 5.82 1.98 3.76; O 5.65 0.22 2.18; C 0.25 4.84 3.14; C 0.15 5.92 2.07; O 1.26 6.68 2.01; C -1.11 6.82 2.09; C -2.32 6.24 2.67; C -2.90 6.89 3.89; O -2.89 5.21 2.23; C 12.71 0.46 3.84; C 12.09 1.09 2.63; O 12.62 2.15 2.18; C 10.88 0.50 2.06; C 9.63 1.39 2.04; C 9.52 2.49 3.09; O 8.51 0.65 1.97"}}, {"copies": 5, "per_nm²": 3.0, "each_further_copy_eV": {"rev-vdW-DF2": 5.26, "r²SCAN+rVV10": 5.79, "optB88-vdW": 4.66, "RPBE": 7.62, "range": "2.96 eV, 51% of their mean size (1.13 eV without RPBE)", "signs": "agree"}, "mean_of_all_copies_eV": {"rev-vdW-DF2": 4.92, "r²SCAN+rVV10": 5.3, "optB88-vdW": 4.68, "RPBE": 7.46}, "in_rev-vdW-DF2": {"copies_by_their_bonds": {"C to 1 Pt; O to 1 Pt (×2)": 3, "C to 1 Pt; O to 1 Pt": 2}, "bonds_to_the_slab_Å": {"C–Pt": "2.10 to 2.14", "O–Pt": "2.15 to 2.37"}, "to_the_nearest_other_copy_Å": "2.96 to 3.22", "mean_bader_charge_e": -0.24, "work_function_eV": 3.83, "largest_move_of_a_slab_atom_Å": 0.22, "structure_Å": "C 9.09 0.21 3.35; C 10.40 0.87 3.03; O 10.65 2.01 3.42; C 11.42 0.05 2.27; C 12.79 0.22 2.83; C 12.95 0.39 4.31; O 13.85 0.14 2.17; C -4.98 9.96 3.48; C -4.00 10.62 2.55; O -4.19 11.82 2.22; C -2.76 9.88 2.20; C -1.52 10.59 2.59; C -0.58 9.92 3.55; O -1.28 11.78 2.25; C 1.94 7.41 3.44; C 2.93 8.15 2.58; O 2.70 9.36 2.31; C 4.19 7.46 2.21; C 5.41 8.20 2.62; C 6.36 7.53 3.58; O 5.66 9.38 2.29; C -4.98 5.25 3.82; C -4.16 5.78 2.68; O -4.41 6.94 2.26; C -3.00 4.98 2.23; C -1.72 5.55 2.79; C -0.69 4.52 3.22; O -1.54 6.74 3.00; C 2.22 2.52 3.68; C 3.04 3.29 2.68; O 2.72 4.45 2.36; C 4.27 2.61 2.19; C 5.52 3.33 2.56; C 6.52 2.59 3.40; O 5.71 4.54 2.31"}}, {"copies": 6, "per_nm²": 3.5, "each_further_copy_eV": {"rev-vdW-DF2": 6.59, "r²SCAN+rVV10": 7.18, "optB88-vdW": 6.25, "RPBE": 8.72, "range": "2.47 eV, 34% of their mean size (0.93 eV without RPBE)", "signs": "agree"}, "mean_of_all_copies_eV": {"rev-vdW-DF2": 5.2, "r²SCAN+rVV10": 5.61, "optB88-vdW": 4.94, "RPBE": 7.67}, "in_rev-vdW-DF2": {"copies_by_their_bonds": {"C to 1 Pt; O to 1 Pt": 5, "O to 1 Pt": 1}, "bonds_to_the_slab_Å": {"C–Pt": "2.06 to 2.11", "O–Pt": "2.11 to 2.29"}, "to_the_nearest_other_copy_Å": "2.73 to 3.02", "mean_bader_charge_e": -0.21, "work_function_eV": 4.37, "largest_move_of_a_slab_atom_Å": 0.22, "structure_Å": "C 2.57 8.43 4.21; C 3.03 8.58 2.79; O 2.54 9.52 2.14; C 4.11 7.68 2.29; C 5.39 8.22 2.89; C 6.48 7.24 3.20; O 5.49 9.41 3.23; C 2.78 1.94 4.27; C 2.87 2.21 2.79; O 1.78 2.29 2.19; C 4.22 2.19 2.13; C 5.30 3.02 2.82; C 6.01 2.40 3.99; O 5.70 4.11 2.41; C 8.99 3.96 3.14; C 9.78 5.19 2.80; O 9.35 6.32 3.07; C 11.19 5.03 2.25; C 11.97 6.15 2.85; C 12.03 6.24 4.36; O 12.54 7.06 2.22; C 9.50 0.23 4.34; C 9.61 0.17 2.84; O 8.54 0.18 2.20; C 10.99 0.04 2.26; C 11.97 0.98 2.94; C 13.34 0.44 3.20; O 11.63 2.09 3.35; C -5.07 9.79 3.67; C -4.25 10.46 2.61; O -4.57 11.60 2.21; C -2.96 9.82 2.24; C -1.82 10.54 2.95; C -0.53 9.80 3.17; O -1.98 11.64 3.48; C 3.14 5.33 7.00; C 2.29 5.47 5.74; O 1.10 5.83 5.86; C 2.94 5.18 4.49; C 2.31 5.06 3.25; C 0.84 5.13 3.09; O 3.07 4.87 2.21"}}, {"copies": 7, "per_nm²": 4.1, "each_further_copy_eV": {"rev-vdW-DF2": 6.37, "r²SCAN+rVV10": 6.96, "optB88-vdW": 6.16, "RPBE": 8.5, "range": "2.34 eV, 33% of their mean size (0.80 eV without RPBE)", "signs": "agree"}, "mean_of_all_copies_eV": {"rev-vdW-DF2": 5.37, "r²SCAN+rVV10": 5.8, "optB88-vdW": 5.11, "RPBE": 7.79}, "in_rev-vdW-DF2": {"copies_by_their_bonds": {"O to 1 Pt": 3, "C to 1 Pt; O to 1 Pt (×2)": 2, "C to 1 Pt (×2); O to 1 Pt (×2)": 1, "C to 1 Pt; O to 1 Pt": 1}, "bonds_to_the_slab_Å": {"C–Pt": "2.06 to 2.22", "O–Pt": "2.08 to 2.32"}, "to_the_nearest_other_copy_Å": "2.89 to 2.96", "mean_bader_charge_e": -0.3, "work_function_eV": 4.93, "largest_move_of_a_slab_atom_Å": 0.22, "structure_Å": "C 8.53 4.89 3.16; C 9.37 5.57 2.10; O 9.26 6.91 2.04; C 10.83 5.09 2.04; C 11.67 6.10 2.76; C 11.58 6.12 4.26; O 12.37 6.98 2.22; C 9.05 0.14 3.32; C 10.31 0.84 2.92; O 10.53 2.01 3.20; C 11.35 -0.02 2.23; C 12.71 0.14 2.82; C 12.82 0.27 4.31; O 13.78 0.09 2.18; C -4.98 9.94 3.48; C -4.06 10.64 2.54; O -4.32 11.82 2.17; C -2.75 9.99 2.19; C -1.70 10.88 2.77; C -1.45 10.81 4.25; O -1.13 11.79 2.14; C 6.50 2.20 6.99; C 5.80 2.12 5.65; O 4.59 1.77 5.63; C 6.60 2.40 4.49; C 6.14 2.37 3.17; C 4.68 2.29 2.88; O 7.05 2.42 2.23; C 6.45 7.74 3.83; C 5.55 8.18 2.72; O 5.66 9.35 2.31; C 4.48 7.26 2.18; C 4.63 5.87 2.74; C 3.95 5.49 4.01; O 5.36 5.02 2.19; C 1.46 2.47 6.92; C 0.75 2.90 5.65; O -0.36 3.46 5.75; C 1.43 2.57 4.42; C 0.99 2.86 3.13; C -0.26 3.61 2.86; O 1.74 2.46 2.13; C 0.74 6.55 6.90; C 0.77 7.51 5.72; O 0.62 8.73 5.91; C 0.96 6.87 4.43; C 1.14 7.49 3.20; C 1.15 8.97 3.04; O 1.37 6.73 2.16"}}, {"copies": 9, "per_nm²": 5.3, "each_further_copy_eV": {"rev-vdW-DF2": 7.12, "r²SCAN+rVV10": 7.89, "optB88-vdW": 6.7, "RPBE": 9.44, "range": "2.74 eV, 35% of their mean size (1.19 eV without RPBE)", "signs": "agree"}, "mean_of_all_copies_eV": {"rev-vdW-DF2": 5.76, "r²SCAN+rVV10": 6.27, "optB88-vdW": 5.46, "RPBE": 8.16}, "in_rev-vdW-DF2": {"copies_by_their_bonds": {"O to 1 Pt": 7, "C to 1 Pt; O to 1 Pt (×2)": 2}, "bonds_to_the_slab_Å": {"C–Pt": "2.09", "O–Pt": "2.07 to 2.27"}, "to_the_nearest_other_copy_Å": "2.57 to 3.04", "mean_bader_charge_e": -0.28, "work_function_eV": 5.34, "largest_move_of_a_slab_atom_Å": 0.18, "structure_Å": "C -0.92 6.63 6.95; C -1.40 5.96 5.68; O -1.97 4.87 5.74; C -1.15 6.72 4.45; C -1.27 6.27 3.15; C -1.69 4.88 2.84; O -0.89 7.08 2.19; C -5.16 9.57 6.92; C -5.88 10.13 5.71; O -6.80 10.96 5.87; C -5.43 9.63 4.43; C -5.72 10.16 3.18; C -6.37 11.48 3.03; O -5.31 9.48 2.13; C 1.87 7.73 3.68; C 2.88 7.96 2.62; O 3.59 7.03 2.17; C 3.14 9.38 2.18; C 4.53 9.57 2.74; C 4.76 9.41 4.22; O 5.57 9.66 2.06; C 9.18 3.23 6.91; C 8.54 2.61 5.68; O 7.42 2.08 5.78; C 9.30 2.74 4.45; C 8.94 2.30 3.18; C 7.72 1.50 2.92; O 9.76 2.62 2.21; C 10.91 0.04 6.92; C 11.46 0.76 5.70; O 12.28 1.68 5.85; C 10.98 0.28 4.42; C 11.44 0.62 3.16; C 12.42 1.70 2.92; O 10.96 -0.09 2.17; C 6.03 5.25 3.55; C 6.91 5.95 2.58; O 6.60 7.08 2.14; C 8.22 5.31 2.20; C 9.25 6.23 2.79; C 9.44 6.19 4.27; O 9.91 7.06 2.14; C 0.95 2.99 6.93; C 1.34 3.66 5.64; O 1.72 4.85 5.64; C 1.21 2.83 4.45; C 1.50 3.22 3.14; C 2.02 4.57 2.82; O 1.34 2.32 2.20; C 4.42 2.62 6.98; C 4.16 1.78 5.75; O 3.93 0.57 5.86; C 4.24 2.50 4.48; C 4.28 1.96 3.20; C 4.20 0.51 2.95; O 4.41 2.79 2.19; C -0.34 11.01 6.87; C -0.99 10.32 5.68; O -2.03 9.67 5.84; C -0.28 10.44 4.42; C -0.75 10.03 3.18; C -2.17 9.62 2.97; O 0.13 10.02 2.20"}}], "denser_layers": "With 11 copies DFT's relaxations left no such layer: two copies came within bonding distance (7 starts). So the last row is where the search ended, and a real layer may saturate before or after it.", "whether_the_methods_agree_on_further_copies": {"margin_eV": 0.05, "on_each_member's_sign": {"agree": 8, "disagree": 0}, "on_each_pair's_order": {"agree": 21, "disagree": 3, "too_close_to_tell": 4}}, "run_times": ["a search for a fragment's layers with the learned potential PET-MAD (282 atoms): 12,908 s on 16 vCPUs (Intel Xeon).", "anneals by molecular dynamics, and relaxations with a learned potential, and not DFT, 9 runs (114 to 254 atoms): 90 to 205 s each on one shared H100.", "relaxations with a learned potential, and not DFT, 9 runs (114 to 254 atoms): 2 to 9 s each on one shared H100.", "rev-vdW-DF2 relaxation of a slab in our DFT code, 42 runs (100 to 254 atoms): 124 to 2,682 s each on 16 vCPUs (AMD EPYC, Intel Xeon).", "rev-vdW-DF2 single point on a slab in our DFT code, with a search for lower electronic states, 10 runs (100 to 226 atoms): 143 to 1,891 s each on 16 vCPUs (AMD EPYC, Intel Xeon).", "r²SCAN+rVV10 single point on a slab in our DFT code, with a search for lower electronic states, 9 runs (100 to 226 atoms): 306 to 990 s each on 16 vCPUs (AMD EPYC, Intel Xeon).", "optB88-vdW single point on a slab in our DFT code, with a search for lower electronic states, 9 runs (100 to 226 atoms): 60 to 200 s each on 16 vCPUs (AMD EPYC, Intel Xeon).", "RPBE single point on a slab in our DFT code, with a search for lower electronic states, 9 runs (100 to 226 atoms): 113 to 194 s each on 16 vCPUs (AMD EPYC, Intel Xeon)."]}